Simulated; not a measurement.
{"property": "capture of carriers at a defect's level", "host": "Hf₀.₅Zr₀.₅O₂ in hafnia's polar orthorhombic form, with Hf and Zr in alternate (001) planes", "formula": "HfZrO4", "space_group": "Pc", "defect": "Ga on a site of Hf next to Ta on a site of Hf", "symbol": "Ga_Hf–Ta_Hf", "level": "(+2/+1)", "method": "Every value is calculated by DFT, and not measured, in our plane-wave PAW DFT code. Each is under its method's name: the screened hybrid HSE06; DD-r²SCAN, which is r²SCAN with a share of 1/ε∞ = 0.205 of unscreened exact exchange; the middle-range hybrid HISS; or plain r²SCAN, whose gap is too narrow. The cell has 144 sites, on r²SCAN's lattice, with one mean-value k-point and smooth cutoffs centred on 510 eV (HSE06 and HISS) and 540 eV (DD-r²SCAN and r²SCAN). Each charge's start came from a search of many sites, shapes and spins in r²SCAN and HSE06, on an earlier build. HSE06 relaxed those starts. To find two states that a downhill path joins, one charge's structure is then given the other charge and relaxed. Each method relaxed both states at those spins, and followed each along the line through the minima, with closed shells kept unpolarised. Lower electronic states were searched for at both minima's structures, and not at the other points. The points take a looser SCF tolerance than the default, which moved a test's energy by under 0.2 meV. Where the carrier leaves its orbital on the defect, the difference of the two curves is extended as a straight line. Levels have Kumagai and Oba's correction (Phys. Rev. B 89, 195205), and count from that method's own band edges. The ions beyond the cell are added, as a second vibration that a point charge displaces, to the relaxation energies, Huang–Rhys factors, light, barriers and cross-sections. Cross-sections follow Alkauskas, Yan and Van de Walle (Phys. Rev. B 90, 075202), on each method's anharmonic curves. All take HSE06's electron–phonon coupling with the bands within 26 meV of the edge, uncorrected for the cell's charge, and a point charge's Sommerfeld factor at HSE06's harmonic mean mass. That analysis is by our own code. There is no spin–orbit coupling, dispersion term, vibrational entropy or narrowing of the gap by vibrations.", "lab_check": {"result": "This kind missed most of the marks that were set before it was compared with measurements. Only its levels passed. The figures are HSE06's, mostly for Si, Ge and GaN, and no gate oxide or silicon nitride was checked.", "levels": "Passed in HSE06 and DD-r²SCAN, and missed in the other two. 55 of 57 were found, and missed by 0.13 eV on average (10% of the gap), and by up to 0.67. DD-r²SCAN's missed by 0.13, HISS's by 0.18 and r²SCAN's by 0.28. Differences within a host missed by 0.14 eV, which is 90% of their mean size, though those over 0.2 eV had the right sign in 93% of pairs. The only three in oxides (Ga₂O₃ and ZnO) were all about 0.4 eV too shallow (34 to 71% of their depth). HSE06's gaps of GaN and AlN are 8% too narrow, and the other hybrids' 5 to 16% too wide. Oxides' gaps may be further off.", "relaxation_energies": "Missed. 20 were too large by 0.17 eV on average (53% of the measured mean), as an offset and not a factor, and the other hybrids' were larger still. In GaN about 0.07 eV of that comes from how the measured ones are defined. Changes within a host were good to 28%, and those over 0.1 eV had the right sign in 96% of pairs. Ten phonon energies were 37% too low, largely as they leave out the ions beyond the cell.", "light": "Missed. All 16 energies were too low, by 0.45 eV on average (17%; DD-r²SCAN's missed by 12% and HISS's by 11%) and by up to 1.3 in ZnO, though changes over 0.2 eV within a host all had the right sign. Ten widths in GaN were within 11% on average, but their order was unreliable.", "cross_sections": "Missed badly. 30 of 44 got a value. The 16 that release under three times their relaxation energy were off by a median factor of 10, and by up to 10⁵. The other 14 were off by a median factor of about 6,000, and by up to 10¹⁰ or more, nearly all too low, as were all 7 at attractive centres.", "barriers": "Missed. The cross-sections' own had a value for only 11, which missed by 0.02 eV on average, or as much as their size. Of the 16 classical barriers on the curves, 8 were under 0.1 eV, and the rest were 0.12 to 2.3 eV. So a high barrier or a small cross-section here doesn't show that the real capture is slow."}, "known_error": "A random sample, of 69 levels of 25 defects, was repeated in HSE06 in a cell about twice as large, at one k-point. In gaps over 2 eV the levels moved by 0.3% of the gap on average, the relaxation energies by 1.5% of their mean and the barriers by 5% of theirs. In narrower gaps those were 1.3%, 7% and 27%, the last mostly in a few cases. Cross-sections typically moved under twofold, but at worst by over 10⁵ (in Ge). By the later, fuller set of those repeats, about one in nine distances between the minima, and one in seven Huang–Rhys factors, moved by 10% or more. Searching 26 crossings in all coordinates changed their barriers by about 20% of their mean, and lowered 5 by over 0.1 eV. In a small cell, VASP's HSE06 repeated 172 sums of the two relaxation energies to 0.3% of their mean in the wider gaps, and to 0.5% in the narrower. In one more it ended in another electronic state, and was 55% higher. A barrier that rests on an extended curve is rough. Searching 61 defects again, with three times the random moves, found a lower state at 7 of their 183 stable charges (4%).", "definitions": "Q is the mass-weighted distance along the straight line from the higher charge's minimum (x = 0) to the lower's (x = 1). A charge's relaxation energy is its energy at the other's structure above its own minimum. Its phonon energy is from the cell's curvature along Q about that minimum, and its Huang–Rhys factor counts the phonons in its relaxation. A barrier on the curves is the least classical energy at which the two states meet, with the carrier at its band's edge. Tunnelling or a crossing off the line can make a real activation energy far lower, and a repulsive centre's field adds to it. Marcus's is (released − λ)²/4λ, for the mean relaxation energy λ, where the two are within twofold. A capture is inverted if it releases more than the final charge's relaxation energy. Light's energies are vertical ones, between the level and that band's edge. They're given where they lie in the gap and both charges keep the carrier on the defect, and don't show that it glows. A width is at half height, for a Gaussian. It takes one vibration along the line for all those in the cell, and so is narrower than they would give wherever soft and stiff ones both take part. A cross-section is for direct capture by many phonons alone, into one final structure, and is the coefficient over √(3kT/m), with the density-of-states mass. It leaves out capture through excited or hydrogen-like states, other vibrations, Auger capture and light, so a real one can be far larger. The carrier is taken to be in its band, though many oxides trap holes by themselves. A host's atom between the sites, with an empty site beside it, has sometimes just swung aside by about 1 Å, with its bonds whole. A small v is a vacancy.", "notes_with_values_in_HSE06_unless_they_name_another_method": ["In this host HSE06 traps a hole with no defect, about 0.35 eV from its band's edge. So a defect binds one only by as much as its level is deeper than that.", "Some of these results are doubtful; see the notes after them."], "band_gap_eV": {"HSE06": 5.62, "DD-r²SCAN": 6.33, "HISS": 6.49, "r²SCAN": 4.47}, "level_above_valence_band_eV": {"HSE06": 0.34, "DD-r²SCAN": 0.74, "HISS": 0.83, "r²SCAN": -0.24}, "distance_between_the_minima_u½Å": {"HSE06": 2.68, "DD-r²SCAN": 2.79, "HISS": 2.92, "r²SCAN": 1.94}, "longest_move_of_an_atom_Å": {"HSE06": 0.16, "DD-r²SCAN": 0.16, "HISS": 0.17, "r²SCAN": 0.1}, "part_of_each_relaxation_energy_from_ions_beyond_the_cell_eV": 0.29, "states": [{"charge": 2, "net_spin_μB": 2, "structure_in_HSE06": "One Ga lies 0.32 Å from a 7-fold site of Hf, with 6 O at 1.95 to 2.04 Å. One Ta lies on a 7-fold site of Hf, with 7 O at 1.93 to 2.27 Å. Those two atoms are 3.68 Å apart.", "relaxation_is_a_rough_one_from_an_extended_curve_in": "HSE06, DD-r²SCAN and r²SCAN", "relaxation_energy_eV": {"HSE06": 0.96, "DD-r²SCAN": 1.11, "HISS": 1.28, "r²SCAN": 0.63}, "phonon_energy_meV": {"HSE06": 30, "DD-r²SCAN": 31, "HISS": 32, "r²SCAN": 23}, "Huang_Rhys_factor": {"HSE06": 26.0, "DD-r²SCAN": 30.0, "HISS": 35.0, "r²SCAN": 18.0}}, {"charge": 1, "net_spin_μB": 1, "structure_in_HSE06": "One Ga lies on a 7-fold site of Hf, with 6 O at 1.97 to 2.05 Å. One Ta lies on a 7-fold site of Hf, with 7 O at 1.93 to 2.27 Å. Those two atoms are 3.65 Å apart.", "relaxation_energy_eV": {"HSE06": 1.24, "DD-r²SCAN": 1.3, "HISS": 1.41, "r²SCAN": 0.79}, "phonon_energy_meV": {"HSE06": 34, "DD-r²SCAN": 34, "HISS": 34, "r²SCAN": 35}, "Huang_Rhys_factor": {"HSE06": 31.0, "DD-r²SCAN": 33.0, "HISS": 36.0, "r²SCAN": 18.0}}], "electron_capture": {"reaction": "Ga_Hf–Ta_Hf(+2) + e⁻ → Ga_Hf–Ta_Hf(+1)", "centre": "attractive", "energy_released_eV": {"HSE06": 5.28, "DD-r²SCAN": 5.6, "HISS": 5.66, "r²SCAN": 4.7}, "barrier_rests_on_an_extended_curve_in": "HSE06, DD-r²SCAN, HISS and r²SCAN", "barrier_on_the_curves_eV": {"HSE06": "over 2.5", "DD-r²SCAN": "over 2.5", "HISS": "over 2.5", "r²SCAN": "over 2.5"}, "Marcus's_barrier_eV": {"HSE06": "over 2.5", "DD-r²SCAN": "over 2.5", "HISS": "over 2.5", "r²SCAN": "over 2.5"}, "emitted_light_eV": {"HSE06": 4.04, "DD-r²SCAN": 4.29, "HISS": 4.26, "r²SCAN": 3.91}, "its_width_at_0_K_eV": {"HSE06": 0.56, "DD-r²SCAN": 0.56, "HISS": 0.57, "r²SCAN": 0.47}, "doubts_on_the_cross_section": "In HSE06 the capture releases over three times its relaxation energy, where one vibration gives far too little, and other routes usually take over. An attractive centre often captures much faster through its hydrogen-like states.", "direct_multiphonon_cross_section_at_300_K_cm²": {"HSE06": "under 1e-24", "DD-r²SCAN": "under 1e-24", "HISS": "under 1e-24", "r²SCAN": "under 1e-24"}, "in_HSE06": {"coupling_eV_per_u½Å": 0.0057, "coupling_taken_at": "Ga_Hf–Ta_Hf(+2)", "Sommerfeld_factor_at_300_K": 18.0}}, "hole_capture": {"reaction": "Ga_Hf–Ta_Hf(+1) + h⁺ → Ga_Hf–Ta_Hf(+2)", "centre": "repulsive", "energy_released_eV": {"HSE06": 0.34, "DD-r²SCAN": 0.74, "HISS": 0.83, "r²SCAN": -0.24}, "barrier_rests_on_an_extended_curve_in": "DD-r²SCAN and r²SCAN", "barrier_on_the_curves_eV": {"DD-r²SCAN": 0.04, "HISS": 0.05}, "Marcus's_barrier_eV": {"HSE06": 0.13, "DD-r²SCAN": 0.05, "HISS": 0.05, "r²SCAN": 0.31}, "absorbed_light_that_frees_the_carrier_eV": {"HSE06": 1.58, "DD-r²SCAN": 2.04, "HISS": 2.24, "r²SCAN": 0.56}, "direct_multiphonon_cross_section_at_300_K_cm²": {"HSE06": 5.4e-18, "DD-r²SCAN": 1.3e-16, "HISS": 9.2e-17, "r²SCAN": 8e-22}, "its_range_among_the_hybrids_in_decades": 1.4, "in_HSE06": {"coupling_eV_per_u½Å": 0.036, "coupling_taken_at": "Ga_Hf–Ta_Hf(+2)", "Sommerfeld_factor_at_300_K": 0.016, "coefficient_at_300_K_cm³_per_s": 4e-11, "cross_section_cm²": {"150 K": 2.8e-19, "450 K": 2.3e-17}, "its_activation_energy_near_300_K_eV": 0.1}}, "agreement_between_methods": {"the_level_lies": {"in the gap's lower half": "HSE06, DD-r²SCAN and HISS", "outside the gap": "r²SCAN"}, "the_lower_barrier_on_the_curves_is": {"the hole's": "HSE06, DD-r²SCAN, HISS and r²SCAN"}, "the_electron's_capture_is": {"inverted": "HSE06, DD-r²SCAN, HISS and r²SCAN"}, "the_hole's_capture_is": {"not inverted": "HSE06, DD-r²SCAN, HISS and r²SCAN"}, "range_of_λ_among_the_hybrids_as_percent_of_its_mean": 20}, "atoms_in_HSE06": {"orbital_that_takes_the_carrier": "By Löwdin's projections at x = 0.5 and one k-point, which can make like atoms differ, it has 59% on O13 (mostly p), 11% on O16 (mostly p) and 7% on O14 (mostly p), and 12% on the half of the atoms that is furthest from the defect.", "bonds_and_near_distances_that_change_most_Å_from_+2_to_+1": ["Zr2–O13 2.147 → 2.012", "Hf1–O13 2.242 → 2.107", "Zr2–O15 2.127 → 2.246", "Zr3–O16 2.264 → 2.158", "Hf1–O17 2.190 → 2.285", "Zr1–O13 2.290 → 2.199"], "columns": "atom | place at x = 0, in Å from the defect's middle | move to x = 1, in Å | moments at x = 0 and 1, in μB | Bader charges likewise", "nearest_atoms": ["Ga1 | 1.41 1.17 0.13 | -0.01 -0.03 -0.03 | 0.01 0.01 | 2.05 2.05", "Ta1 | -1.41 -1.17 -0.13 | 0.00 0.01 0.00 | 0.00 0.00 | 3.12 3.12", "O1 | -2.29 -2.75 -0.82 | -0.01 0.01 0.01 | 0.01 0.00 | -1.32 -1.33", "O2 | -0.60 -0.06 -1.50 | 0.01 0.02 0.02 | 0.01 0.01 | -1.28 -1.28", "O3 | 1.75 2.19 1.76 | -0.01 -0.01 -0.02 | 0.01 0.01 | -1.35 -1.35", "O4 | -0.09 0.18 0.99 | 0.00 -0.01 0.01 | 0.00 0.00 | -1.34 -1.34", "O5 | 0.36 2.60 -0.82 | -0.01 0.00 0.00 | 0.76 0.77 | -0.86 -0.85", "O6 | -2.69 -0.20 1.11 | 0.00 0.00 0.00 | 0.00 0.00 | -1.35 -1.36", "O7 | 2.86 2.26 -0.80 | -0.01 -0.01 -0.01 | 0.10 0.09 | -1.31 -1.32", "O8 | 2.18 -0.09 -1.28 | -0.03 -0.02 -0.02 | 0.00 0.00 | -1.36 -1.37", "O9 | 2.52 -0.16 1.21 | 0.00 -0.01 -0.01 | 0.00 0.00 | -1.37 -1.37", "O10 | -0.91 -2.13 1.62 | 0.00 0.00 0.00 | 0.00 0.00 | -1.34 -1.34", "O11 | 0.28 -2.17 -0.77 | -0.01 -0.01 -0.01 | 0.00 0.00 | -1.34 -1.35", "O12 | -3.06 -0.18 -1.34 | 0.00 0.00 0.00 | 0.00 0.00 | -1.36 -1.36", "Zr1 | 0.94 -1.09 -2.56 | -0.06 -0.07 -0.05 | 0.00 0.00 | 2.75 2.75", "O13 | -0.84 -2.24 -3.42 | -0.03 0.04 0.00 | 0.73 0.00 | -0.88 -1.36", "Zr2 | -1.79 -4.00 -2.63 | 0.06 0.14 -0.04 | 0.00 0.00 | 2.74 2.74", "O14 | -3.44 -2.86 -3.36 | -0.07 0.00 0.00 | 0.05 0.00 | -1.34 -1.37", "O15 | -3.02 -5.18 -1.35 | 0.01 0.02 0.00 | 0.00 0.00 | -1.38 -1.39", "O16 | 1.62 -2.83 -3.40 | 0.11 -0.03 0.01 | 0.10 0.00 | -1.31 -1.37", "Hf1 | -1.43 -1.12 -5.27 | 0.02 -0.06 0.09 | 0.00 0.00 | 2.78 2.79", "Zr3 | 3.49 -3.87 -2.65 | 0.01 0.01 -0.01 | 0.00 0.00 | 2.75 2.75", "O17 | -3.01 -0.17 -6.45 | -0.01 0.00 0.00 | 0.00 0.00 | -1.39 -1.39"]}, "curves_in_HSE06": {"columns": "x | Q in u½Å | the cell's energy in eV above its own minimum, of Ga_Hf–Ta_Hf(+2) | of Ga_Hf–Ta_Hf(+1). Brackets mark a point that the curve leaves out, as one charge's electrons are changing their state there or before it, and a dash one that wasn't obtained.", "points": ["-1.77 | -4.75 | 2.602 | –", "-1.30 | -3.50 | 1.402 | –", "-0.86 | -2.30 | 0.603 | –", "-0.43 | -1.15 | 0.148 | (1.511)", "0.00 | 0.00 | 0.000 | 0.950", "0.25 | 0.67 | 0.049 | 0.543", "0.50 | 1.34 | 0.188 | 0.245", "0.75 | 2.01 | 0.392 | 0.062", "1.00 | 2.68 | (0.542) | 0.000", "1.38 | 3.69 | (0.680) | 0.148", "1.75 | 4.70 | – | 0.612", "2.12 | 5.70 | – | 1.414", "2.50 | 6.72 | – | 2.618"]}, "host_crystal": {"primitive_cell_Å": ["0.0000 5.0511 0.0000", "-0.0077 0.0000 5.0781", "5.2654 0.0000 -0.0080"], "supercell_matrix": [[-2, 1, -1], [1, -2, -1], [-1, -2, 1]], "nearest_image_Å": 12.5, "means_over_directions_in_r²SCAN": {"optical_permittivity": 4.88, "static_permittivity": 23.6, "mean_longitudinal_optical_phonon_meV": 83}, "masses_of_one_band_and_valley_in_HSE06": {"electron": {"density_of_states": 1.8, "harmonic_mean": 1.8}, "hole": {"density_of_states": 2.5, "harmonic_mean": 1.7}}}, "notes_on_the_results": {"notes_with_values_in_HSE06_unless_they_name_another_method": ["This Ga_Hf–Ta_Hf(+2) lies 0.07 eV above the lowest that was found at that charge, and so is metastable. The level between the two charges' lowest states is at 0.41 eV from the valence band's edge.", "The search for starts, in HSE06 or r²SCAN, met a state well under its own lowest Ga_Hf–Ta_Hf(+2), at this charge or another, in which the host had rearranged further or another defect had formed. That state wasn't taken as a start.", "The search for starts, in HSE06 or r²SCAN, met a state well under its own lowest Ga_Hf–Ta_Hf(+1), at this charge or another, in which the host had rearranged further or another defect had formed. That state wasn't taken as a start.", "In r²SCAN the level lies outside the gap, so one of the two charges would give up its carrier to a band.", "With no defect, this host traps two holes in HSE06 as an O–O bond, and this level is little deeper than that, if at all. "]}, "run_times": ["HSE06 relaxation and search for lower electronic states in our DFT code, 4 runs (144 atoms): 38 to 67 s each on one H100.", "HSE06 in our DFT code: both charges' relaxations, the points of both curves, and the searches for lower electronic states (144 atoms): 310 s on one H100.", "HSE06 relaxation of the perfect supercell, and band edges in the primitive cell, in our DFT code (144 atoms): 24 s on one H200.", "HSE06 electron–phonon couplings with the band edges in our DFT code (144 atoms): 111 s on one H100.", "DD-r²SCAN in our DFT code: both charges' relaxations, the points of both curves, and the searches for lower electronic states (144 atoms): 352 s on one H100.", "DD-r²SCAN relaxation of the perfect supercell, and band edges in the primitive cell, in our DFT code (144 atoms): 24 s on one H200.", "HISS in our DFT code: both charges' relaxations, the points of both curves, and the searches for lower electronic states (144 atoms): 431 s on one H100.", "HISS relaxation of the perfect supercell, and band edges in the primitive cell, in our DFT code (144 atoms): 34 s on one H200.", "r²SCAN in our DFT code: both charges' relaxations, the points of both curves, and the searches for lower electronic states (144 atoms): 2,020 s on 32 vCPUs (AMD EPYC 9755).", "r²SCAN relaxation of the perfect supercell, and band edges in the primitive cell, in our DFT code (144 atoms): 17 s on 32 vCPUs (AMD EPYC)."]}